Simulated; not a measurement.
{"formula": "BaPdAgGe2", "space_group": "I-4m2", "property": "Bader charges", "method": {"name": "r²SCAN, with Bader's analysis of the density", "program": "our DFT code", "known_error": "In our tests on over 100 crystals, our DFT code's and VASP's mean charges of an element differed by 0.01 e in the median, and by about 0.3 e at most, in perchlorates, where our DFT code's match a calculation with all the electrons."}, "notes": ["A Bader charge is not an oxidation state: in a salt it's usually smaller, and in an alloy it also counts how the atoms share the space.", "Our own script averages the atoms' charges, and gives any maximum of the density on a bond between two like atoms of a non-metal or metalloid to those atoms.", "Electrons between the atoms, as in an electride, count as an atom's unless the density has a maximum there."], "structure": {"cell": {"a": 4.613, "c": 10.342}, "sites": [["Ba", "2a", 0, 0, 0], ["Pd", "2c", 0, 0.5, 0.25], ["Ag", "2d", 0, 0.5, 0.75], ["Ge", "4e", 0, 0, 0.3742]], "relaxed_in": "r²SCAN", "starting_structure": "a calculated one from the Alexandria database"}, "values": {"mean_charges_e": {"Ba": 1.28, "Pd": -0.52, "Ag": -0.24, "Ge": -0.26}, "mean_basin_volumes_Å3": {"Ba": 25.0, "Pd": 21.7, "Ag": 20.6, "Ge": 21.4}}, "ground_state": {"method": "r²SCAN", "program": "our DFT code", "energy_above_hull_meV_per_atom": 67, "magnetic_order": "none"}, "run_times": {"this_property": ["Our DFT code, r²SCAN single point with Bader charges (5 atoms, 864 k-points): 30 s on 4 vCPUs (AMD EPYC)."]}}